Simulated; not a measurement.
{"formula": "Ce6Si4S17", "space_group": "P-1", "property": "a calculation that gave no result", "of": "relaxed structure and ground state", "method": {"name": "B3LYP", "program": "dft", "in_general": "The crystal is relaxed with density functional theory in a plane-wave PAW code, using B3LYP, a hybrid functional that was fitted to molecules, with a fifth of exact exchange, with spin. DFT starts from a learned potential's guess (PET-MAD or PET-OMat) where that lies near the starting structure, and from the starting structure too where the guess goes far. A few collinear magnetic orders are tried wherever a moment survives, and the relaxation keeps the starting symmetry unless such an order lowers it. All this is at 0 K, for perfectly ordered crystals, without zero-point energy, spin–orbit coupling, a Hubbard U or long-range dispersion forces. Here r²SCAN relaxes each crystal first and searches its magnetic orders. B3LYP then relaxes it again on a coarser k-mesh, and its energy is corrected to the usual mesh by the change that r²SCAN shows between the two. In HSE06, where we tested it, that leaves an error of about 2 meV per atom in an insulator, and up to 20 in a metal. Where both functionals give a crystal no moments and a gap of over 0.15 eV, and r²SCAN shows that the coarser mesh displaces its structure, that is corrected in the same way."}, "notes": ["Its times may leave out other runs that it had begun."], "structure": {"relaxed_in": null, "starting_structure": "a measured one from the Crystallography Open Database", "before_relaxation": {"space_group": "P-1", "cell": {"a": 8.958, "b": 10.002, "c": 14.265, "alpha": 82.19, "beta": 86.89, "gamma": 89.51}, "sites": [["Ce", "2i", 0.0225, 0.2687, 0.4591], ["Ce", "2i", 0.0816, 0.5789, 0.1666], ["Ce", "2i", 0.1061, 0.8846, 0.8183], ["Ce", "2i", 0.3303, 0.9135, 0.3421], ["Ce", "2i", 0.372, 0.569, 0.6733], ["Ce", "2i", 0.4467, 0.2395, 0.0006], ["Si", "2i", 0.2311, 0.9382, 0.0987], ["Si", "2i", 0.25, 0, 0.5846], ["Si", "2i", 0.2513, 0.559, 0.9227], ["Si", "2i", 0.2735, 0.5567, 0.3949], ["S", "2i", 0.0097, 0.8719, 0.1133], ["S", "2i", 0.0137, 0.9964, 0.6229], ["S", "2i", 0.0422, 0.6473, 0.9524], ["S", "2i", 0.0718, 0.6453, 0.721], ["S", "2i", 0.1059, 0.7, 0.346], ["S", "2i", 0.1841, 0.4821, 0.5327], ["S", "2i", 0.2477, 0.1134, 0.1681], ["S", "2i", 0.2585, 0.3851, 0.8502], ["S", "2i", 0.2946, 0.8095, 0.5402], ["S", "2i", 0.2972, 0.4107, 0.3047], ["S", "2i", 0.3117, 0.1351, 0.4627], ["S", "2i", 0.3215, 0.9808, 0.9572], ["S", "2i", 0.3407, 0.5015, 0.0567], ["S", "2i", 0.3555, 0.0297, 0.7074], ["S", "2i", 0.3674, 0.7844, 0.1666], ["S", "2i", 0.3855, 0.7114, 0.8395], ["S", "2i", 0.4818, 0.652, 0.3981]]}}, "notes_on_the_results": {"notes": ["The electrons did not reach self-consistency."]}, "run_times": {"this_calculation": ["The learned potential PET-MAD, first guess at the structure, which DFT may not use (54 atoms): 14 s on 4 vCPUs (Intel Xeon).", "r²SCAN single point, 92 runs (54 atoms): from 20 min to 2.4 h (both of those: 12 k-points, spin-polarised, light settings) on 16 vCPUs, summing to 73 h.", "r²SCAN single point, 4 runs (54 atoms, 32 k-points, spin-polarised): 44 min to 2.2 h each on 32 vCPUs, summing to 4.6 h.", "r²SCAN relaxation, with its SCF unconverged (54 atoms, 18 k-points, spin-polarised): 8.0 min on 16 vCPUs (AMD EPYC).", "r²SCAN relaxation (54 atoms, 18 k-points, spin-polarised, 9 steps): 2.2 h on 32 vCPUs (Intel Xeon).", "r²SCAN single point, with its SCF unconverged, 9 runs (54 atoms): from 7.1 min (12 k-points, spin-polarised, light settings) to 63 min (12 k-points, light settings) on 16 vCPUs, summing to 3.8 h.", "B3LYP single point, with its SCF unconverged, 6 runs (54 atoms, 4 k-points, spin-polarised): 8.4 to 29 min each on 32 vCPUs, summing to 82 min.", "PBEsol+U single point, with its SCF unconverged, 5 runs (54 atoms, 4 k-points, spin-polarised): 8.3 to 49 min each on 16 vCPUs, summing to 2.4 h.", "PBEsol+U single point, 2 runs (54 atoms, 4 k-points, spin-polarised): 97 s to 41 min each on 16 vCPUs (Intel Xeon).", "PBEsol+U search for the lowest filling of the orbitals (54 atoms, 4 k-points, spin-polarised, light settings): 27 min on 16 vCPUs (Intel Xeon).", "B3LYP single point (54 atoms, 4 k-points, spin-polarised): 1.8 h on 32 vCPUs (AMD EPYC).", "Together these used 1604 vCPU-hours."]}}